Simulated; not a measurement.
{"material": "Ga on BP(001)", "family": "semiconductors under one contact", "design": {"semiconductor": "BP", "face": "(001)", "contact": "Ga"}, "name": "Ga on BP(001)", "semiconductor": "BP", "semiconductor_face": "(001)", "contact": "Ga", "contact_structure": "α-gallium", "contact_space_group": "Cmce", "spin": "none, so any magnetic order is left out", "terminating_element": null, "segregated_element": null, "method": "Periodic cells of alternating semiconductor and contact, each with two interfaces and its own orientation of the contact, which takes the strain. The learned potential PET-MAD chose each cell's endings and arrangement. Our DFT code then relaxed all but the semiconductor's middle in r²SCAN (PAW, 480 eV). A barrier joins r²SCAN's Fermi level to the bulk's HSE06 band edges through the electrostatic potential in that middle, with spin–orbit coupling in the valence edge. It and the interface energy are means of the cell's two interfaces. The interface energy is against the bulk semiconductor and the strained contact, whose strain energy is the learned potential's, at the chemical potentials given, which are in the middle of any range that is left free, and against the pure element for any added atoms. That with no reservoir has each cell at the potentials that favour it least, of those that the two crystals allow. A relaxation has settled once its forces are under 0.12 eV/Å and the next step promises under 0.03 eV, or once they are under 0.35 eV/Å and two steps have gained under 0.03 eV.", "check_against_measurements": {"summary": "The calculated electron barriers were compared with 84 published values, for cleanly laid metals and a few silicides on 16 semiconductors, and their difference between two semiconductors under one contact was 0.42 eV off (root mean square), or 0.38 eV without two partly finished cases. Diamond, SiC, GaN and ZnO were then set aside, as their barriers had been 0.6 to 1.2 eV off in separate checks of changing the contact, and on the other eleven it was 0.30 eV off, against 0.58 eV for predicting none, with barriers that were 0.16 eV too low on average, and nearly 0.4 eV on ZnS, ZnTe and CdTe. The difference between two contacts on one III–V crystal was worse than predicting none, and so was that between two nitrides or other such compounds on Si or Ge. On Ge, counting a later comparison, six of the seven contacts that were calculated under 0.35 eV measure 0.49 to 0.60. The ordered alloys, InAs, GaSb, AlSb, AlP, BP, BAs, BeTe, CdSe, the polar faces of CdS, compound contacts on any of these but Si and Ge, hole barriers, interface energies and the effect of changing the face are unchecked.", "properties": {"electron barrier": {"bar": "missed, with an error in a change of 0.42 eV, against a bar of 0.40 and 1.50 for predicting no change, once two partly finished cases are counted", "least_change_taken_as_resolved": "0.45 eV"}}, "failed": {"a barrier's change between two contacts on one III–V crystal": "an error in a change of 0.22 eV, against a bar of 0.40 and 0.17 for predicting no change", "a barrier's change between two nitrides or other such compounds on Si or Ge": "an error in a change of 0.36 eV, against a bar of 0.40 and 0.26 for predicting no change"}}, "notes": ["every interface is clean and at 0 K; the search lets the outer 3 to 4 Å of each crystal mix, which for a reactive metal can take up most or all of the contact, as that may be only 11 Å thick", "the search is short and can miss the lowest arrangement, and the barriers have no image lowering or band bending", "the k-mesh is shifted to leave out the zone's centre, so states at a band's very edge aren't sampled; a negative barrier means that the Fermi level lies in the band, and its size is rough", "VASP supplied the band edges' small steps from the k-mesh to the true extrema, and the spin–orbit shift"], "caution": "Some of these results are doubtful; see the notes after them.", "electron_barrier_eV": 0.77, "hole_barrier_eV": 1.18, "hse06_band_gap_eV": 1.95, "interface_energy_J_per_m2": 0.92, "interface_energy_with_no_reservoir_J_per_m2": 1.3, "values_are": "means over the cells", "cells_without_a_result": 0, "barrier_standard_error_eV": 0.19, "barrier_standard_error_is": "from these cells' scatter", "chemical_potentials_against_the_elements_eV": {"B": -0.48, "P": -0.48, "Ga": 0.0}, "cells": [{"contact_face": "(010)", "contact_strains_percent": [1.4, 0.2], "area_angstrom2": 41.1, "formula": "B36Ga30P40", "electron_barrier_eV": 0.58, "hole_barrier_eV": 1.37, "interface_energy_J_per_m2": 0.9, "k_mesh": [4, 4, 1], "largest_force_eV_per_angstrom": 0.118, "relaxation_settled": true, "thickest_mixed_layer_angstrom": 0.0, "contact_atoms": 30, "contact_atoms_over_3.6_angstrom_from_the_semiconductors": 22, "structure_from_the_learned_potential": {"lattice_angstrom": [[6.409, 0.0, 0.0], [0.0, 6.409, 0.0], [1.591, 1.609, 37.325]], "species": ["Ga", "Ga", "Ga", "Ga", "Ga", "Ga", "Ga", "P", "P", "P", "P", "B", "B", "B", "B", "P", "P", "P", "P", "B", "B", "B", "B", "P", "P", "P", "P", "B", "B", "B", "B", "P", "P", "P", "P", "B", "B", "B", "B", "P", "P", "P", "P", "B", "B", "B", "B", "P", "P", "P", "P", "B", "B", "B", "B", "P", "P", "P", "P", "B", "B", "B", "B", "P", "P", "P", "P", "B", "B", "B", "B", "P", "P", "P", "P", "B", "B", "B", "B", "P", "P", "P", "P", "Ga", "Ga", "Ga", "Ga", "Ga", "Ga", "Ga", "Ga", "Ga", "Ga", "Ga", "Ga", "Ga", "Ga", "Ga", "Ga", "Ga", "Ga", "Ga", "Ga", "Ga", "Ga", "Ga"], "cartesian_positions_angstrom": [[3.019, 1.587, -13.734], [6.34, 4.822, -13.712], [0.057, 1.547, -13.575], [4.602, 3.324, -12.515], [1.838, 3.484, -12.457], [4.534, 6.191, -12.484], [1.833, 6.108, -12.432], [1.61, 2.743, -10.177], [4.804, 2.736, -10.175], [1.612, 0.463, -10.171], [4.8, 0.46, -10.173], [6.412, 3.109, -9.088], [0.002, 0.093, -9.089], [3.208, 3.106, -9.07], [3.208, 0.099, -9.064], [0.002, 4.806, -8.057], [3.207, 4.806, -8.049], [0.002, 1.601, -7.837], [3.206, 1.604, -7.823], [1.603, 4.807, -6.875], [4.81, 4.808, -6.874], [4.811, 1.603, -6.735], [1.602, 1.603, -6.735], [1.602, -0.024, -5.67], [1.602, 3.229, -5.669], [4.81, -0.024, -5.668], [4.81, 3.229, -5.669], [3.206, 3.22, -4.535], [3.205, -0.015, -4.535], [6.41, 3.22, -4.533], [6.411, -0.015, -4.533], [3.205, 4.807, -3.399], [3.205, 1.602, -3.399], [6.409, 4.807, -3.399], [6.409, 1.602, -3.399], [4.807, 1.602, -2.266], [4.807, 4.807, -2.266], [1.602, 1.602, -2.266], [1.602, 4.807, -2.266], [4.807, 3.205, -1.133], [4.807, 0.0, -1.133], [1.602, 3.205, -1.133], [1.602, 0.0, -1.133], [0.0, 0.0, 0.0], [0.0, 3.205, 0.0], [3.205, 0.0, 0.0], [3.205, 3.205, 0.0], [0.0, 1.602, 1.133], [0.0, 4.807, 1.133], [3.205, 1.602, 1.133], [3.205, 4.807, 1.133], [1.602, 4.807, 2.266], [1.602, 1.602, 2.266], [4.807, 4.807, 2.266], [4.807, 1.602, 2.266], [1.602, 0.0, 3.399], [1.602, 3.205, 3.399], [4.807, 0.0, 3.399], [4.807, 3.205, 3.399], [3.189, 3.205, 4.534], [3.19, 0.0, 4.536], [0.015, 3.205, 4.534], [0.015, 0.0, 4.536], [3.179, 4.805, 5.67], [3.178, 1.604, 5.669], [0.024, 4.805, 5.67], [0.024, 1.604, 5.67], [4.806, 4.805, 6.735], [4.805, 1.605, 6.734], [1.601, 1.603, 6.878], [1.601, 4.806, 6.877], [4.805, 0.0, 7.823], [4.803, 3.204, 7.838], [1.6, 6.409, 8.051], [1.599, 3.204, 8.06], [3.302, 0.0, 9.067], [6.307, -0.0, 9.07], [3.296, 3.205, 9.091], [6.311, 3.205, 9.089], [3.665, 4.815, 10.175], [3.666, 1.594, 10.173], [5.942, 1.596, 10.175], [5.942, 4.812, 10.177], [2.976, 1.358, 12.471], [2.929, 5.03, 12.459], [0.201, 1.351, 12.482], [0.24, 5.033, 12.466], [4.784, 3.21, 13.579], [1.574, 3.167, 13.705], [4.785, -0.08, 13.728], [1.421, 6.235, 15.748], [4.569, 2.968, 16.075], [1.834, 3.532, 16.121], [5.132, 0.234, 16.132], [0.262, 1.834, 17.512], [3.438, 5.08, 17.482], [6.185, 4.569, 17.471], [2.938, 1.349, 17.407], [6.15, 1.353, 19.916], [2.997, 4.568, 19.87], [0.248, 5.086, 19.861], [3.472, 1.847, 19.805], [5.06, 3.511, 21.206], [1.966, 0.232, 21.204], [4.652, 6.221, 21.579], [1.383, 2.957, 21.255]]}, "structure_relaxed_in_r2scan": {"lattice_angstrom": [[6.409, 0.0, 0.0], [0.0, 6.409, 0.0], [1.624, 1.628, 37.53]], "species": ["Ga", "Ga", "Ga", "Ga", "Ga", "Ga", "Ga", "P", "P", "P", "P", "B", "B", "B", "B", "P", "P", "P", "P", "B", "B", "B", "B", "P", "P", "P", "P", "B", "B", "B", "B", "P", "P", "P", "P", "B", "B", "B", "B", "P", "P", "P", "P", "B", "B", "B", "B", "P", "P", "P", "P", "B", "B", "B", "B", "P", "P", "P", "P", "B", "B", "B", "B", "P", "P", "P", "P", "B", "B", "B", "B", "P", "P", "P", "P", "B", "B", "B", "B", "P", "P", "P", "P", "Ga", "Ga", "Ga", "Ga", "Ga", "Ga", "Ga", "Ga", "Ga", "Ga", "Ga", "Ga", "Ga", "Ga", "Ga", "Ga", "Ga", "Ga", "Ga", "Ga", "Ga", "Ga", "Ga"], "cartesian_positions_angstrom": [[3.068, 1.607, -13.798], [6.372, 4.822, -13.759], [0.018, 1.538, -13.629], [4.616, 3.335, -12.562], [1.838, 3.475, -12.535], [4.527, 6.18, -12.55], [1.822, 6.151, -12.51], [1.609, 2.752, -10.184], [4.803, 2.738, -10.181], [1.605, 0.458, -10.182], [4.792, 0.448, -10.18], [6.41, 3.108, -9.094], [-0.005, 0.09, -9.094], [3.206, 3.104, -9.077], [3.2, 0.098, -9.071], [-0.001, 4.803, -8.053], [3.203, 4.804, -8.046], [0.002, 1.6, -7.848], [3.205, 1.602, -7.833], [1.6, 4.806, -6.878], [4.806, 4.806, -6.878], [4.81, 1.602, -6.741], [1.601, 1.601, -6.74], [1.599, -0.024, -5.672], [1.599, 3.227, -5.673], [4.808, -0.024, -5.674], [4.809, 3.227, -5.673], [3.204, 3.22, -4.538], [3.204, -0.016, -4.537], [6.409, 3.221, -4.535], [6.407, -0.016, -4.535], [3.205, 4.807, -3.399], [3.205, 1.602, -3.399], [6.409, 4.807, -3.399], [6.409, 1.602, -3.399], [4.807, 1.602, -2.266], [4.807, 4.807, -2.266], [1.602, 1.602, -2.266], [1.602, 4.807, -2.266], [4.807, 3.205, -1.133], [4.807, 0.0, -1.133], [1.602, 3.205, -1.133], [1.602, 0.0, -1.133], [0.0, 0.0, 0.0], [0.0, 3.205, 0.0], [3.205, 0.0, 0.0], [3.205, 3.205, 0.0], [0.0, 1.602, 1.133], [0.0, 4.807, 1.133], [3.205, 1.602, 1.133], [3.205, 4.807, 1.133], [1.602, 4.807, 2.266], [1.602, 1.602, 2.266], [4.807, 4.807, 2.266], [4.807, 1.602, 2.266], [1.602, 0.0, 3.399], [1.602, 3.205, 3.399], [4.807, 0.0, 3.399], [4.807, 3.205, 3.399], [3.188, 3.205, 4.534], [3.189, -0.002, 4.537], [0.017, 3.203, 4.534], [0.016, -0.001, 4.537], [3.18, 4.804, 5.672], [3.181, 1.604, 5.669], [0.024, 4.803, 5.67], [0.025, 1.604, 5.671], [4.807, 4.805, 6.736], [4.807, 1.604, 6.735], [1.604, 1.601, 6.875], [1.601, 4.805, 6.875], [4.808, -0.0, 7.828], [4.806, 3.204, 7.842], [1.604, 6.408, 8.042], [1.603, 3.203, 8.049], [3.306, -0.004, 9.066], [6.312, -0.001, 9.067], [3.298, 3.201, 9.089], [6.316, 3.206, 9.085], [3.672, 4.811, 10.174], [3.658, 1.589, 10.174], [5.949, 1.597, 10.172], [5.961, 4.814, 10.177], [2.945, 1.336, 12.521], [2.99, 5.012, 12.514], [0.194, 1.38, 12.52], [0.252, 5.066, 12.531], [4.769, 3.177, 13.609], [1.582, 3.199, 13.731], [4.797, -0.029, 13.786], [1.414, 6.235, 15.675], [4.579, 2.964, 16.116], [1.826, 3.512, 16.173], [5.124, 0.232, 16.216], [0.254, 1.8, 17.611], [3.399, 5.062, 17.545], [6.194, 4.563, 17.547], [2.894, 1.317, 17.479], [6.11, 1.32, 20.026], [2.988, 4.567, 19.955], [0.196, 5.078, 19.96], [3.448, 1.806, 19.889], [5.048, 3.495, 21.305], [1.945, 0.219, 21.32], [4.641, 6.223, 21.828], [1.391, 2.961, 21.393]]}}, {"contact_face": "(110)", "contact_strains_percent": [2.9, 0.2], "area_angstrom2": 41.1, "formula": "B36Ga32P40", "electron_barrier_eV": 0.95, "hole_barrier_eV": 1.0, "interface_energy_J_per_m2": 0.93, "k_mesh": [4, 4, 1], "largest_force_eV_per_angstrom": 0.08, "relaxation_settled": true, "thickest_mixed_layer_angstrom": 0.0, "contact_atoms": 32, "contact_atoms_over_3.6_angstrom_from_the_semiconductors": 24, "structure_from_the_learned_potential": {"lattice_angstrom": [[6.409, 0.0, 0.0], [0.0, 6.409, 0.0], [-2.944, -2.634, 38.142]], "species": ["Ga", "Ga", "Ga", "Ga", "Ga", "Ga", "Ga", "Ga", "P", "P", "P", "P", "B", "B", "B", "B", "P", "P", "P", "P", "B", "B", "B", "B", "P", "P", "P", "P", "B", "B", "B", "B", "P", "P", "P", "P", "B", "B", "B", "B", "P", "P", "P", "P", "B", "B", "B", "B", "P", "P", "P", "P", "B", "B", "B", "B", "P", "P", "P", "P", "B", "B", "B", "B", "P", "P", "P", "P", "B", "B", "B", "B", "P", "P", "P", "P", "B", "B", "B", "B", "P", "P", "P", "P", "Ga", "Ga", "Ga", "Ga", "Ga", "Ga", "Ga", "Ga", "Ga", "Ga", "Ga", "Ga", "Ga", "Ga", "Ga", "Ga", "Ga", "Ga", "Ga", "Ga", "Ga", "Ga", "Ga", "Ga"], "cartesian_positions_angstrom": [[2.209, 0.378, -14.779], [5.414, 3.582, -14.779], [3.08, 2.686, -13.894], [6.285, 5.891, -13.894], [1.247, 3.5, -12.454], [4.452, 0.296, -12.454], [5.257, 2.669, -12.343], [2.053, 5.873, -12.343], [4.81, 3.655, -10.188], [1.605, 0.45, -10.189], [1.6, 2.766, -10.184], [4.806, 5.971, -10.184], [3.208, 3.204, -9.098], [0.004, 6.41, -9.098], [6.41, 3.207, -9.079], [3.205, 0.002, -9.081], [3.141, 4.807, -7.945], [6.343, 1.603, -7.944], [0.068, 4.809, -7.942], [3.273, 1.604, -7.943], [4.808, 4.808, -6.842], [1.603, 1.604, -6.844], [1.605, 4.807, -6.763], [4.808, 1.603, -6.761], [1.604, 0.012, -5.669], [1.602, 3.194, -5.669], [4.806, -0.011, -5.668], [4.808, 3.216, -5.668], [3.204, 3.205, -4.534], [3.205, 0.0, -4.533], [6.41, 3.205, -4.533], [6.41, 0.001, -4.534], [3.205, 4.807, -3.399], [3.205, 1.602, -3.399], [6.409, 4.807, -3.399], [6.409, 1.602, -3.399], [4.807, 1.602, -2.266], [4.807, 4.807, -2.266], [1.602, 1.602, -2.266], [1.602, 4.807, -2.266], [4.807, 3.205, -1.133], [4.807, 0.0, -1.133], [1.602, 3.205, -1.133], [1.602, 0.0, -1.133], [0.0, 0.0, 0.0], [0.0, 3.205, 0.0], [3.205, 0.0, 0.0], [3.205, 3.205, 0.0], [0.0, 1.602, 1.133], [0.0, 4.807, 1.133], [3.205, 1.602, 1.133], [3.205, 4.807, 1.133], [1.602, 4.807, 2.266], [1.602, 1.602, 2.266], [4.807, 4.807, 2.266], [4.807, 1.602, 2.266], [1.602, 0.0, 3.399], [1.602, 3.205, 3.399], [4.807, 0.0, 3.399], [4.807, 3.205, 3.399], [3.204, 3.204, 4.535], [3.204, -0.001, 4.534], [-0.0, 3.204, 4.534], [-0.0, -0.0, 4.534], [3.216, 4.807, 5.669], [3.193, 1.6, 5.668], [-0.012, 4.805, 5.668], [0.011, 1.602, 5.668], [1.601, 4.807, 6.762], [4.806, 1.603, 6.762], [1.602, 1.602, 6.844], [4.807, 4.806, 6.844], [4.807, 0.066, 7.943], [1.6, 6.342, 7.943], [1.602, 3.27, 7.944], [4.804, 3.137, 7.944], [-0.001, 3.204, 9.079], [3.204, 6.407, 9.078], [3.202, 3.205, 9.099], [6.408, 0.0, 9.098], [5.965, 4.8, 10.184], [2.76, 1.595, 10.184], [3.656, 4.809, 10.185], [0.452, 1.604, 10.185], [5.858, 2.052, 12.322], [2.654, 5.257, 12.322], [0.301, 4.456, 12.449], [3.506, 1.252, 12.45], [5.953, 6.306, 13.896], [2.748, 3.101, 13.896], [0.364, 2.295, 14.719], [3.569, 5.5, 14.719], [1.544, 6.45, 15.864], [4.749, 3.246, 15.864], [5.47, 5.804, 16.519], [2.266, 2.6, 16.519], [4.468, 1.345, 17.75], [1.264, 4.55, 17.75], [1.949, 0.658, 18.433], [5.153, 3.863, 18.433], [6.397, 1.674, 19.642], [3.192, 4.879, 19.642], [3.88, 0.982, 20.348], [0.675, 4.186, 20.348], [2.821, 2.921, 21.569], [6.026, 6.126, 21.569], [0.346, 2.186, 22.239], [3.55, 5.391, 22.239]]}, "structure_relaxed_in_r2scan": {"lattice_angstrom": [[6.409, 0.0, 0.0], [0.0, 6.409, 0.0], [-2.916, -2.512, 38.2]], "species": ["Ga", "Ga", "Ga", "Ga", "Ga", "Ga", "Ga", "Ga", "P", "P", "P", "P", "B", "B", "B", "B", "P", "P", "P", "P", "B", "B", "B", "B", "P", "P", "P", "P", "B", "B", "B", "B", "P", "P", "P", "P", "B", "B", "B", "B", "P", "P", "P", "P", "B", "B", "B", "B", "P", "P", "P", "P", "B", "B", "B", "B", "P", "P", "P", "P", "B", "B", "B", "B", "P", "P", "P", "P", "B", "B", "B", "B", "P", "P", "P", "P", "B", "B", "B", "B", "P", "P", "P", "P", "Ga", "Ga", "Ga", "Ga", "Ga", "Ga", "Ga", "Ga", "Ga", "Ga", "Ga", "Ga", "Ga", "Ga", "Ga", "Ga", "Ga", "Ga", "Ga", "Ga", "Ga", "Ga", "Ga", "Ga"], "cartesian_positions_angstrom": [[2.275, 0.367, -14.78], [5.48, 3.571, -14.78], [3.087, 2.752, -13.915], [6.292, 5.956, -13.915], [1.23, 3.462, -12.484], [4.434, 0.257, -12.484], [5.236, 2.675, -12.366], [2.031, 5.88, -12.366], [4.807, 3.651, -10.183], [1.603, 0.447, -10.183], [1.601, 2.774, -10.178], [4.806, 5.979, -10.178], [3.205, 3.209, -9.097], [0.001, 6.413, -9.097], [6.41, 3.208, -9.088], [3.205, 0.003, -9.086], [3.142, 4.809, -7.944], [6.346, 1.605, -7.945], [0.065, 4.811, -7.946], [3.269, 1.606, -7.946], [4.808, 4.809, -6.849], [1.603, 1.604, -6.849], [1.603, 4.808, -6.767], [4.808, 1.604, -6.768], [1.604, 0.013, -5.672], [1.602, 3.194, -5.673], [4.806, -0.01, -5.672], [4.809, 3.218, -5.673], [3.206, 3.205, -4.536], [3.206, 0.0, -4.535], [6.41, 3.205, -4.535], [6.41, 0.0, -4.536], [3.205, 4.807, -3.399], [3.205, 1.602, -3.399], [6.409, 4.807, -3.399], [6.409, 1.602, -3.399], [4.807, 1.602, -2.266], [4.807, 4.807, -2.266], [1.602, 1.602, -2.266], [1.602, 4.807, -2.266], [4.807, 3.205, -1.133], [4.807, 0.0, -1.133], [1.602, 3.205, -1.133], [1.602, 0.0, -1.133], [0.0, 0.0, 0.0], [0.0, 3.205, 0.0], [3.205, 0.0, 0.0], [3.205, 3.205, 0.0], [0.0, 1.602, 1.133], [0.0, 4.807, 1.133], [3.205, 1.602, 1.133], [3.205, 4.807, 1.133], [1.602, 4.807, 2.266], [1.602, 1.602, 2.266], [4.807, 4.807, 2.266], [4.807, 1.602, 2.266], [1.602, 0.0, 3.399], [1.602, 3.205, 3.399], [4.807, 0.0, 3.399], [4.807, 3.205, 3.399], [3.205, 3.202, 4.536], [3.204, -0.002, 4.535], [-0.0, 3.203, 4.535], [0.0, -0.002, 4.536], [3.216, 4.805, 5.672], [3.193, 1.598, 5.672], [-0.012, 4.802, 5.673], [0.012, 1.6, 5.671], [1.602, 4.801, 6.766], [4.807, 1.596, 6.766], [1.602, 1.597, 6.849], [4.806, 4.803, 6.849], [4.807, 0.058, 7.946], [1.599, 6.338, 7.943], [1.603, 3.263, 7.946], [4.805, 3.133, 7.942], [-0.002, 3.196, 9.083], [3.202, 6.402, 9.084], [3.206, 3.196, 9.098], [6.409, -0.01, 9.099], [5.961, 4.791, 10.18], [2.757, 1.588, 10.18], [3.653, 4.801, 10.172], [0.448, 1.596, 10.172], [5.835, 1.939, 12.322], [2.63, 5.144, 12.323], [0.236, 4.439, 12.481], [3.441, 1.235, 12.481], [6.07, 6.313, 13.958], [2.866, 3.108, 13.958], [0.345, 2.455, 14.63], [3.55, 5.66, 14.63], [1.531, 6.428, 15.904], [4.736, 3.223, 15.904], [5.387, 5.808, 16.491], [2.183, 2.604, 16.491], [4.532, 1.36, 17.793], [1.327, 4.564, 17.793], [1.96, 0.714, 18.436], [5.165, 3.918, 18.436], [6.391, 1.621, 19.668], [3.187, 4.826, 19.668], [3.837, 0.982, 20.354], [0.633, 4.186, 20.354], [2.882, 2.952, 21.613], [6.087, 6.157, 21.613], [0.364, 2.249, 22.246], [3.569, 5.453, 22.246]]}}], "notes_on_the_results": {"notes": ["in cells 1 and 2 the two interfaces together are rich in the semiconductor's anions, as the search could choose among a face's endings and add atoms; a real contact with fewer to draw on could have another barrier", "the search could add or remove atoms at the chemical potentials given, as if from a reservoir, and the interface energy includes what that gained; had the two crystals been their only source, with pure elements left over, the same cells would give 1.30 J/m², or less if those elements reacted in turn"]}, "run_times": ["structure search with the learned potential PET-MAD, 2 runs (106 to 108 atoms): 543 to 672 s each on 16 vCPUs (AMD EPYC).", "r²SCAN relaxation in our DFT code, 2 runs (106 to 108 atoms): 44 to 88 s each on 16 vCPUs (AMD EPYC).", "r²SCAN single point in our DFT code (106 atoms): 106 s on 16 vCPUs (AMD EPYC).", "r²SCAN single point in our DFT code (108 atoms): 55 s on 16 vCPUs (AMD EPYC)."]}